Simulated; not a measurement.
{"formula": "BaSr2InO", "space_group": "P4/mmm", "property": "relaxed structure and formation energy", "method": {"name": "r²SCAN+rVV10", "program": "our DFT code"}, "notes": ["A learned potential took the relaxation's first steps, and DFT finished it. No distortion of lower symmetry was looked for, except any that an order of spins or orbitals brings, so the crystal may be unstable against one.", "The hull is built from a list of measured and predicted phases of these elements, in the same method. Most of those were relaxed by a learned potential and then loosely by DFT, which in a few left the potential's cell as it was.", "The states at the Fermi level are averaged over about 0.1 eV.", "The formation energy is relative to bcc Ba, fcc Sr (ferromagnetic in r²SCAN+rVV10, unlike the real metal; the moments lower that metal by about 8 meV per Sr atom), fcc In and O₂ molecules.", "Our list of phases has no other structure of this formula, so none was compared."], "caution": "Some of these results are doubtful; see the notes after them.", "structure": {"cell": {"a": 5.172, "c": 5.506}, "sites": [["Ba", "1a", 0, 0, 0], ["Sr", "2e", 0, 0.5, 0.5], ["In", "1c", 0.5, 0.5, 0], ["O", "1b", 0, 0, 0.5]], "relaxed_in": "r²SCAN+rVV10", "before_relaxation": {"source": "a calculated one from the Alexandria database", "space_group": "P4/mmm", "cell": {"a": 5.232, "c": 5.592}, "sites": [["Ba", "1a", 0, 0, 0], ["Sr", "2e", 0, 0.5, 0.5], ["In", "1c", 0.5, 0.5, 0], ["O", "1b", 0, 0, 0.5]]}}, "values": {"formation_energy_eV_per_atom": -1.46, "energy_above_hull_meV_per_atom": 29, "cohesive_energy_eV_per_atom": 3.78, "band_gap_eV": 0.0, "states_at_fermi_level_per_eV_per_atom": 0.54, "unenhanced_sommerfeld_coefficient_mJ_per_K2_per_mol_of_atoms": 1.27, "density_g_per_cm3": 5.0, "volume_Å3_per_atom": 29.46, "magnetic_order": "antiferromagnetic", "kind_of_order_is_decided_in_this_method": true, "net_moment_μB_per_formula_unit": 0.0, "dimensions_of_bonding": 3, "is_polar": false, "nearest_neighbours_Å": {"Sr–O": 2.59, "Ba–O": 2.75, "Ba–In": 3.66}, "neighbours": {"Ba": "2 O at 2.75 Å (180° apart) and 4 In at 3.66 Å", "Sr": "2 O at 2.59 Å (180° apart), 4 Sr at 3.66 Å, 4 Ba at 3.78 Å and 4 In at 3.78 Å", "In": "4 Ba at 3.66 Å and 8 Sr at 3.78 Å [cuboctahedron]", "O": "4 Sr at 2.59 Å and 2 Ba at 2.75 Å [OSr₄Ba₂ octahedron]"}, "lowest_mixture_of_other_formulas": [{"formula": "Sr3InO", "space_group": "Pm-3m", "share_of_atoms": 0.5, "formation_energy_eV_per_atom": -1.494, "structure_is_from": "OQMD"}, {"formula": "Ba28In11", "space_group": "Imm2", "share_of_atoms": 0.229, "formation_energy_eV_per_atom": -0.398, "structure_is_by_analogy": true}, {"formula": "SrO", "space_group": "Fm-3m", "share_of_atoms": 0.2, "formation_energy_eV_per_atom": -3.043, "structure_is_from": "the Materials Project"}, {"formula": "BaIn", "space_group": "Cmcm", "share_of_atoms": 0.071, "formation_energy_eV_per_atom": -0.594, "structure_is_from": "the Materials Project"}], "energy_above_that_mixture_meV_per_atom": 29}, "repeats": [{"of": "relaxation and ground state", "report": ["VASP relaxed BaSr₂InO again in r²SCAN+rVV10, from our DFT code's structure but with its own starting spins, with VASP's own PAW files and energies of the elements. Our DFT code's values are in brackets.", "It has space group P4/mmm, with a = 5.179 Å (5.172 Å), c = 5.513 Å (5.506 Å).", "Formation energy: −1.461 eV per atom (−1.460).", "Volume: 29.57 Å³ per atom (29.46).", "Gap: 0.00 eV (0.00).", "Net moment: 0.00 μB per formula unit (0.00).", "Largest site moment: 0.25 μB (0.19).", "Magnetism: antiferromagnetic, with no net moment. Spins are opposed in half of the In–In pairs at 5.18 Å and in none at 5.51 Å. The spins form (110) layers 3.7 Å apart, two up and two down. The moments within atomic spheres, whose radii are about 0.4 of each atom's shortest bond and so grow with it, are In ±0.25 μB. DFT often gives a metal weak moments that the real one lacks, so these may not be real.", "This is the lowest state found from eight collinear starts. On the structure relaxed from parallel spins, rougher runs with fewer k-points give the states these energies in meV per In, by the share of In–In pairs that are opposed: this order (half at 5.18 Å), −8.2; parallel, 0; no moments, +11.0. With each relaxed and with the full k-points, this state lies 10.8 meV per In below parallel spins.", "This order strains the crystal by up to 0.6% and shifts atoms by up to 0.01 Å, which is averaged out in the structure above."], "run_times": {"this_calculation": ["The learned potential PET-OMat, finite-difference Hessian to precondition DFT's relaxation, 4 runs: from 9 s to 13 s (both of those: 20 atoms) on 4 vCPUs (Intel Xeon), summing to 43 s."]}}], "notes_on_the_results": {"notes": ["DFT often gives a metal weak moments that the real one lacks, so this one's may not be real.", "In its magnetic order, a distortion strains the crystal by up to 0.8%, which is averaged out in the structure that is given."], "on_the_method": {"known_error": "On compounds with a large volume per atom in our tests, it missed measured formation enthalpies by 0.06 eV per atom and volumes by 1.7% on average. Its competing phases and elements may have used any of our builds. Put on one zero, their energies agreed within 0.13 meV per atom in nine of ten, but about one magnetic run in fifty ended in another state."}}, "run_times": {"relaxation_and_ground_state": ["The learned potential PET-MAD, first guess at the structure, which DFT may not use (5 atoms): 15 s on 4 vCPUs (AMD EPYC).", "Our DFT code, r²SCAN+rVV10 single point, 8 runs: from 6 s (5 atoms, 250 k-points, light settings) to 23 s (5 atoms, 588 k-points, spin-polarised) on 4 vCPUs (AMD EPYC), summing to 1.8 min.", "Our DFT code, r²SCAN+rVV10 single point, 7 runs (spin-polarised): from 7 s (10 atoms, 128 k-points, light settings) to 23 s (20 atoms, 64 k-points, light settings) on 16 vCPUs (AMD EPYC), summing to 89 s.", "Our DFT code, r²SCAN+rVV10 relaxation, 4 runs (spin-polarised): from 8 s (5 atoms, 250 k-points, 5 steps) to 55 s (20 atoms, 216 k-points, 3 steps) on 16 vCPUs (AMD EPYC), summing to 2.3 min.", "Our DFT code, r²SCAN+rVV10 single point with band energies (20 atoms, 216 k-points, bands at 146 k-points, spin-polarised): 1.9 min on 16 vCPUs (AMD EPYC).", "Together these used 99 vCPU-minutes."]}}